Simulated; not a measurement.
{"material": "amorphous SiO₂/largely crystalline HfO₂ with an oxide layer of 75% Po and 25% Ta", "family": "dipole layers between amorphous silica and largely crystalline hafnia", "design": {"dopant": "Po", "codopant": "Ta", "share": 25}, "added_cations_1e14_per_cm2": {"Po": 5.44, "Ta": 1.81}, "method": "Learned potentials made this structure. NEP89 quenched the two films, and PET-MAD relaxed them, and then, with every mass set to 25 u, melted the middle of the stack at 5000 K, held it at 3200 K for 4.5 ps, cooled it to 1400 K in 9 ps and then to 100 K, and relaxed it. r²SCAN at 500 eV (PAW, Γ point, dipole correction) then relaxed it for up to 12 steps, towards 0.12 eV/Å. Atoms tagged 0 stayed where the potentials put them, and those tagged 2 moved as one body. The undoped stacks' and crystalline oxides' values were calculated beforehand in the DFT code, with the same PAW files. A threshold shift is the vacuum step of a blank, which is the same stack with a layer of HfO₂, less this stack's.", "check_against_measurements": "This method missed its check: for six elements, differences between mean shifts were 0.32 V off, where 0.25 was allowed and predicting no change gives 0.44. That supports a large change's direction, and not its size. The other quantities are unchecked. No measured shift was compared for Po.", "limits": "There is no silicon channel, gate metal or fixed charge, and the layer was put at the interface by hand. The potentials have no explicit long-range electrostatics. PET-MAD's energies favour large dipoles more than r²SCAN's do, so it probably exaggerates differences between layers. The slab's free faces can set its gap. The melt's height is fixed by an assumed volume for each oxide, which the added thickness mostly repeats.", "note": "This is one small glass. Its step scatters from glass to glass by 0.6 to 1.2 V, depending on the layer, so only the mean of many is a prediction. A state's shares are as the DFT code divides it among the atoms, and another division would give other shares.", "zero_of_the_shifts": "The blank only adds HfO₂ to HfO₂, which should shift nothing, yet its vacuum step lies 0.26 ± 0.05 V from that of the stack with no layer, for an unknown cause. So the zero of these shifts is unsure by about that much, and those from the blank were mostly more negative than the measured ones.", "threshold_shift_of_all_cells_V": {"mean": -0.857, "standard_error": 0.063, "cells": 126, "mean_from_the_stack_with_no_layer": -0.587}, "r2SCAN": {"vacuum_step_hafnia_less_silica_eV": -0.461, "slab_gap_eV": 2.927, "highest_filled_state_shares": {"O": 0.96, "Si": 0.0, "Hf": 0.04, "Po": 0.0, "Ta": 0.0}, "lowest_empty_state_shares": {"O": 0.48, "Si": 0.0, "Hf": 0.04, "Po": 0.43, "Ta": 0.05}, "threshold_shift_V": -1.032, "largest_force_left_eV_per_angstrom": 0.097, "dopants": {"Po": {"effective_coordination_number": 3.93, "oxygen_bond_angstrom": 2.11, "share_of_its_oxygens_on_Si": 0.23, "share_of_its_oxygens_on_Hf": 0.64}, "Ta": {"effective_coordination_number": 4.77, "oxygen_bond_angstrom": 1.938, "share_of_its_oxygens_on_Si": 0.3, "share_of_its_oxygens_on_Hf": 0.5}}, "Si_O_Si_bridges": 41, "oxygens_on_one_Si": 14, "O_O_bonds": 0}, "HSE06_on_that_structure": {"vacuum_step_hafnia_less_silica_eV": -0.502, "slab_gap_eV": 3.86}, "structure_from_the_learned_potentials": {"cell_angstrom": [10.5, 10.5, 30.0], "elements": "O Si Si O O Si Si O O Si O O Si O O O O O Si O O O O O O O O O Si O O Si O O O Si Si O O O Si O O O Si O O Si O O Si Si Si O Si O O O O Si O O Si Si Si O Si Si O O O O Hf Hf O Hf Hf O O O Hf Hf O O O O O O O O O O Hf O O O Hf Hf Hf O O O O O O Hf O Hf O O O O O O O O O Hf Hf Hf O O O Hf O O O Hf O O Hf Hf Hf O O Hf O O Hf O O Hf O Hf O Po O Po O Po O O O O Ta Po Po O O O O O O O O Po O Ta O", "tags": "1000101111101001001100001010101011101111000010000101110001101010001001101211121122121222121222211212211122211212112222212111111212112122221111221111111111111111111111111", "positions_angstrom": [[10.185, 0.122, 10.197], [2.773, 7.508, 6.325], [5.548, 6.995, 7.129], [3.584, 1.217, 8.07], [2.21, 2.178, 10.154], [3.217, 6.475, 8.836], [10.132, 5.163, 10.892], [2.393, 8.849, 12.238], [3.197, 10.114, 10.111], [5.852, 3.582, 15.479], [8.394, 2.469, 9.388], [2.497, 7.604, 7.925], [5.572, 9.876, 13.904], [8.548, 8.969, 6.167], [0.393, 4.509, 6.904], [6.115, 6.207, 12.535], [6.854, 7.806, 7.641], [10.115, 5.268, 9.267], [3.402, 1.188, 9.66], [7.032, 2.536, 15.806], [9.142, 8.653, 8.738], [6.147, 5.694, 6.368], [2.276, 0.732, 5.938], [8.913, 0.657, 7.705], [1.029, 4.431, 11.272], [10.33, 0.14, 5.56], [5.432, 4.006, 13.998], [8.212, 4.478, 7.611], [10.015, 0.778, 11.7], [4.796, 1.503, 5.788], [8.979, 4.133, 11.402], [2.027, 4.667, 6.858], [3.142, 7.199, 10.31], [7.987, 8.698, 11.939], [4.759, 1.994, 10.086], [0.05, 9.358, 9.158], [5.321, 3.51, 9.829], [4.417, 8.782, 14.1], [6.012, 8.402, 10.524], [5.254, 0.605, 14.936], [6.69, 4.342, 7.068], [7.545, 0.778, 5.444], [4.416, 7.71, 6.173], [2.776, 3.269, 6.448], [6.784, 9.665, 11.18], [5.593, 3.934, 8.211], [2.401, 5.958, 5.89], [9.656, 5.201, 7.72], [9.346, 6.672, 7.109], [6.609, 3.45, 10.867], [8.824, 0.057, 6.172], [1.733, 2.956, 11.523], [2.504, 8.69, 10.648], [1.013, 8.46, 10.043], [1.202, 10.078, 6.265], [2.55, 5.073, 8.346], [4.798, 6.534, 8.49], [9.626, 6.548, 11.546], [2.963, 3.309, 12.498], [6.364, 1.635, 6.201], [4.444, 4.659, 10.54], [6.475, 1.238, 7.783], [8.12, 2.879, 10.937], [3.366, 1.736, 6.555], [7.773, 1.135, 8.767], [0.888, 9.844, 7.856], [4.22, 1.237, 16.02], [8.456, 7.984, 7.433], [6.737, 3.186, 5.956], [0.638, 1.885, 12.088], [7.279, 0.15, 9.987], [1.851, 8.677, 5.672], [6.412, 5.963, 18.19], [4.6, 2.178, 24.13], [3.424, 8.853, 18.446], [8.031, 3.922, 20.343], [1.116, 8.744, 20.432], [2.849, 1.03, 24.554], [2.669, 0.926, 15.673], [8.684, 2.338, 19.43], [2.847, 10.096, 23.027], [6.352, 10.094, 23.025], [1.768, 5.256, 15.929], [4.6, 3.431, 22.548], [0.973, 1.235, 17.531], [6.352, 8.722, 24.495], [9.85, 8.72, 24.506], [8.111, 8.683, 22.544], [1.599, 6.942, 19.608], [2.847, 6.282, 24.555], [6.505, 4.938, 16.212], [4.6, 0.707, 22.739], [9.847, 4.841, 23.031], [8.099, 5.959, 22.735], [6.351, 1.029, 24.553], [2.862, 9.822, 20.824], [7.891, 8.734, 20.266], [4.599, 7.429, 24.127], [10.202, 6.115, 19.083], [1.091, 8.683, 22.544], [8.102, 3.433, 22.546], [4.492, 5.601, 18.959], [6.335, 9.898, 20.977], [8.832, 9.402, 18.522], [1.099, 0.71, 22.738], [2.846, 4.842, 23.033], [4.598, 5.956, 22.74], [8.12, 3.067, 17.382], [9.706, 7.55, 20.321], [6.351, 3.471, 24.501], [0.963, 9.628, 18.592], [8.102, 0.71, 22.735], [2.936, 4.425, 20.963], [9.862, 10.015, 20.794], [1.098, 3.432, 22.551], [2.845, 8.722, 24.495], [6.349, 6.281, 24.554], [8.102, 2.177, 24.129], [6.349, 4.843, 23.03], [10.01, 0.692, 19.007], [4.6, 8.681, 22.544], [8.44, 5.075, 18.636], [0.796, 1.691, 20.164], [4.291, 4.812, 12.575], [10.24, 6.733, 17.187], [0.666, 4.273, 18.575], [9.945, 4.66, 20.816], [8.101, 7.429, 24.126], [4.124, 0.496, 17.517], [9.845, 3.469, 24.505], [1.253, 3.503, 20.406], [4.617, 3.651, 20.07], [1.096, 7.43, 24.128], [6.988, 7.123, 19.674], [9.846, 6.277, 24.556], [9.85, 10.091, 23.029], [9.849, 1.026, 24.556], [1.097, 5.958, 22.74], [4.725, 10.281, 19.78], [2.242, 8.726, 16.002], [8.37, 6.914, 14.228], [2.562, 7.969, 13.95], [2.849, 3.472, 24.506], [1.098, 2.176, 24.133], [4.827, 1.694, 20.045], [1.727, 3.204, 17.104], [8.575, 1.596, 11.819], [6.427, 6.981, 14.994], [4.509, 2.844, 16.155], [3.173, 6.844, 17.87], [3.248, 6.223, 13.452], [6.313, 9.632, 18.622], [5.941, 10.381, 12.388], [9.339, 9.385, 15.509], [9.328, 8.643, 13.87], [7.35, 6.828, 11.097], [10.329, 5.659, 15.503], [6.445, 3.731, 18.634], [9.972, 10.137, 12.842], [6.92, 9.071, 14.433], [0.464, 7.708, 14.07], [7.4, 7.418, 16.787], [4.976, 7.022, 16.934], [9.774, 3.789, 16.375], [8.719, 1.141, 17.331], [7.586, 9.789, 16.964], [2.896, 3.139, 18.781], [2.299, 10.114, 17.226], [6.253, 4.569, 20.962]]}, "structure_after_r2SCAN": {"cell_angstrom": [10.5, 10.5, 30.0], "elements": "O Si Si O O Si Si O O Si O O Si O O O O O Si O O O O O O O O O Si O O Si O O O Si Si O O O Si O O O Si O O Si O O Si Si Si O Si O O O O Si O O Si Si Si O Si Si O O O O Hf Hf O Hf Hf O O O Hf Hf O O O O O O O O O O Hf O O O Hf Hf Hf O O O O O O Hf O Hf O O O O O O O O O Hf Hf Hf O O O Hf O O O Hf O O Hf Hf Hf O O Hf O O Hf O O Hf O Hf O Po O Po O Po O O O O Ta Po Po O O O O O O O O Po O Ta O", "tags": "1000101111101001001100001010101011101111000010000101110001101010001001101211121122121222121222211212211122211212112222212111111212112122221111221111111111111111111111111", "positions_angstrom": [[10.2, 0.167, 10.134], [2.773, 7.508, 6.325], [5.548, 6.995, 7.129], [3.584, 1.217, 8.07], [2.235, 2.184, 10.147], [3.217, 6.475, 8.836], [10.142, 5.152, 10.884], [2.494, 8.913, 12.2], [3.207, 10.105, 10.053], [6.061, 3.428, 15.28], [8.377, 2.474, 9.387], [2.497, 7.604, 7.925], [5.779, 9.731, 13.842], [8.548, 8.969, 6.167], [0.393, 4.509, 6.904], [6.217, 6.146, 12.363], [6.854, 7.806, 7.641], [10.115, 5.268, 9.267], [3.41, 1.18, 9.652], [7.224, 2.363, 15.571], [9.142, 8.653, 8.738], [6.147, 5.694, 6.368], [2.276, 0.732, 5.938], [8.913, 0.657, 7.705], [1.031, 4.41, 11.267], [10.33, 0.14, 5.56], [5.623, 3.858, 13.807], [8.212, 4.478, 7.611], [10.042, 0.768, 11.659], [4.796, 1.503, 5.788], [8.958, 4.146, 11.375], [2.027, 4.667, 6.858], [3.136, 7.197, 10.303], [8.044, 8.613, 11.783], [4.786, 1.951, 10.082], [0.05, 9.358, 9.158], [5.319, 3.471, 9.802], [4.632, 8.633, 13.962], [6.021, 8.359, 10.437], [5.525, 0.401, 14.946], [6.69, 4.342, 7.068], [7.545, 0.778, 5.444], [4.416, 7.71, 6.173], [2.776, 3.269, 6.448], [6.823, 9.595, 11.104], [5.593, 3.934, 8.211], [2.401, 5.958, 5.89], [9.656, 5.201, 7.72], [9.346, 6.672, 7.109], [6.592, 3.436, 10.865], [8.824, 0.057, 6.172], [1.756, 2.946, 11.518], [2.523, 8.701, 10.62], [1.006, 8.47, 10.066], [1.202, 10.078, 6.265], [2.55, 5.073, 8.346], [4.798, 6.534, 8.49], [9.627, 6.554, 11.493], [2.986, 3.287, 12.497], [6.364, 1.635, 6.201], [4.409, 4.617, 10.466], [6.475, 1.238, 7.783], [8.112, 2.871, 10.939], [3.366, 1.736, 6.555], [7.773, 1.135, 8.767], [0.888, 9.844, 7.856], [4.392, 1.091, 15.874], [8.456, 7.984, 7.433], [6.737, 3.186, 5.956], [0.656, 1.879, 12.078], [7.309, 0.127, 9.959], [1.851, 8.677, 5.672], [6.711, 5.883, 17.988], [4.956, 2.08, 23.849], [3.645, 8.696, 18.136], [8.373, 3.785, 20.108], [1.474, 8.603, 20.17], [3.205, 0.932, 24.273], [2.916, 0.681, 15.36], [8.949, 2.201, 19.154], [3.203, 9.997, 22.745], [6.708, 9.996, 22.744], [2.006, 5.016, 15.764], [4.956, 3.333, 22.267], [1.192, 1.074, 17.245], [6.708, 8.623, 24.214], [10.206, 8.622, 24.225], [8.467, 8.585, 22.262], [1.921, 6.778, 19.303], [3.203, 6.184, 24.274], [6.738, 4.779, 15.987], [4.956, 0.608, 22.458], [10.203, 4.742, 22.75], [8.455, 5.861, 22.454], [6.707, 0.931, 24.272], [3.174, 9.712, 20.521], [8.329, 8.55, 20.155], [4.955, 7.33, 23.846], [10.514, 5.955, 18.785], [1.447, 8.584, 22.262], [8.458, 3.335, 22.265], [4.795, 5.57, 18.765], [6.722, 9.795, 20.599], [8.96, 9.38, 18.401], [1.455, 0.612, 22.456], [3.202, 4.744, 22.752], [4.954, 5.858, 22.459], [8.341, 2.928, 17.125], [10.058, 7.368, 20.069], [6.707, 3.372, 24.22], [1.139, 9.44, 18.332], [8.458, 0.611, 22.454], [3.255, 4.34, 20.689], [10.232, 9.869, 20.552], [1.454, 3.333, 22.27], [3.201, 8.624, 24.214], [6.705, 6.183, 24.272], [8.458, 2.078, 23.847], [6.705, 4.745, 22.749], [10.282, 0.585, 18.747], [4.956, 8.583, 22.262], [8.696, 4.996, 18.435], [1.108, 1.584, 19.854], [4.41, 4.722, 12.495], [10.534, 6.582, 16.896], [0.903, 4.098, 18.272], [10.289, 4.53, 20.534], [8.457, 7.33, 23.845], [4.104, 0.527, 17.413], [10.201, 3.37, 24.223], [1.584, 3.389, 20.131], [4.951, 3.581, 19.839], [1.452, 7.331, 23.846], [7.239, 7.147, 19.383], [10.202, 6.179, 24.274], [10.206, 9.992, 22.747], [10.205, 0.927, 24.275], [1.453, 5.859, 22.458], [5.05, 10.229, 19.506], [2.38, 8.538, 15.776], [8.595, 6.725, 14.075], [2.756, 7.9, 13.824], [3.205, 3.373, 24.225], [1.454, 2.078, 23.852], [5.123, 1.63, 19.818], [2.029, 3.06, 16.854], [8.603, 1.591, 11.808], [6.651, 6.823, 14.858], [4.691, 2.706, 15.939], [3.445, 6.684, 17.638], [3.431, 6.13, 13.396], [6.295, 9.883, 17.969], [6.058, 10.326, 12.344], [9.649, 9.125, 15.245], [9.574, 8.406, 13.623], [7.386, 6.804, 10.923], [10.588, 5.479, 15.239], [6.708, 3.609, 18.366], [10.052, 10.04, 12.69], [7.121, 8.923, 14.317], [0.7, 7.456, 13.789], [7.666, 7.26, 16.604], [5.236, 6.887, 16.654], [9.888, 3.719, 16.095], [8.993, 1.02, 17.028], [7.865, 9.696, 16.72], [3.205, 3.159, 18.493], [2.463, 9.954, 16.992], [6.613, 4.515, 20.669]]}, "run_times": ["melt and quench of 2 cells with the learned potential PET-MAD, 64 runs (169 atoms): 2,143 to 4,948 s each on 4 vCPUs (AMD EPYC, Intel Xeon).", "r²SCAN relaxation, 128 runs (169 atoms): 543 to 2,041 s each on 16 vCPUs (AMD EPYC, Intel Xeon).", "HSE06 single point, 4 runs (169 atoms): 779 to 1,603 s each on 16 vCPUs (AMD EPYC)."]}